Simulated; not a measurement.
{"formula": "La12Co6Si", "space_group": "Im-3", "property": "magnetic ordering temperature, exchange couplings and magnons", "method": {"name": "r²SCAN linear response, with a classical Monte Carlo", "program": "The DFT code and UppASD 6.0.2"}, "notes": ["The spins are turned slightly, with all the electrons free to relax, and the energy is mapped on E = −Σ J e·e over pairs of unit vectors, so a positive J favours parallel spins.", "The model leaves out anisotropy, which can hold a collinear order against a small gain.", "The Curie–Weiss temperature is much rougher than an ordering temperature, and can have the wrong sign where couplings compete.", "A coupling's neighbours are the number of such pairs that an atom of its first site has, on average.", "The remaining notes are on the crystal's structure and ground state.", "r²SCAN puts the magnetic metals Cr, Fe and Co too low in energy beside many of their compounds, so one that has been made can seem unstable, most of all where that element is among its competing phases.", "r²SCAN can give a metal moments that are too large, or that the real one lacks, and can choose the wrong order."], "caution": "Some of these results are doubtful; see the notes after them.", "values": {"curie_temperature_K": null, "mean_field_temperature_K": null, "curie_weiss_temperature_K": 174, "model_keeps_the_order": false, "magnon_bandwidth_meV": null, "mean_spins_by_hirshfeld_partitioning_μB": {"Co": 0.82}, "chief_couplings": [{"pair": "Co–Co", "distance_Å": 2.27, "neighbours": 1, "spins": "parallel", "J_meV": 75.1}, {"pair": "Co–Co", "distance_Å": 4.09, "neighbours": 4, "spins": "67% opposed", "J_meV": {"from": -3.2, "to": -2.0}}, {"pair": "Co–Co", "distance_Å": 6.3, "neighbours": 4, "spins": "67% opposed", "J_meV": 2.9}, {"pair": "Co–Co", "distance_Å": 6.5, "neighbours": 8, "spins": "67% opposed", "J_meV": -2.5}, {"pair": "Co–Co", "distance_Å": 8.08, "neighbours": 8, "spins": "67% opposed", "J_meV": -0.7}]}, "structure": {"cell": {"a": 10.118}, "sites": [["La", "24g", 0, 0.1895, 0.3068], ["Co", "12e", 0.112, 0, 0.5], ["Si", "2a", 0, 0, 0]], "relaxed_in": "r²SCAN", "starting_structure": "a calculated one from the Alexandria database"}, "ground_state": {"method": "r²SCAN", "program": "dft", "energy_above_hull_meV_per_atom": 98, "magnetic_order": "ferrimagnetic", "kind_of_order_is_decided_in_this_method": false}, "notes_on_the_results": {"notes": ["In this calculation it is a metal. The moment on La (0.17 μB) counts as induced, and not as a spin. Induced moments are by Hirshfeld's partitioning. The spins of Co are given the atoms' own moments, by Hirshfeld's partitioning, since the DFT code's figure for the moment that turns with each is much smaller, or of the other sign. The magnons depend on that choice, and are rough.", "All of one atom's couplings add up to: Co +81.6 meV. In such a sum each counts as positive where it favours this order. The model fades them out between 12 and 24 Å, and each sum is of the faded ones, though the chief couplings are given whole. Pairs that the crystal's symmetry relates have different couplings in this order, which no Heisenberg model on a rigid lattice would give. The couplings are therefore averaged, and then add up to: Co +78.1 meV. In the model, parallel spins lie 17 meV per spin above this order, with the structure held.", "Cooled in UppASD, the model ends in a spiral or canted state, 4.8 meV per spin below this order. That gain is 11.0% of the cooled state's energy. In that state the Co–Co pairs at 6.50 Å that are opposed in this order have a mean cosine of −0.01, and the Co–Co pairs at 10.12 Å that are parallel in this order have a mean cosine of −0.98. That is for the averaged couplings. With those that were calculated, a small turn lowers this order's energy markedly, so a canted state or another order may lie lower.", "In a classical Monte Carlo (UppASD) the cooled state orders at 46 K, against 340 K in mean field. Since that state isn't the collinear order that was calculated, neither of its temperatures is given as a value. Couplings from small turns may not hold so far from the calculated order, so they suggest only that turning some spins would lower it. Moments this small change their size as they turn, which the model leaves out, so the temperatures may be wrong by a factor of two or more. In a ferrimagnet the Curie–Weiss temperature describes only the susceptibility far above the transition, and says little about the transition itself.", "The response is on a k-mesh of 192 points, with a smearing of 0.1 eV.", "A metal's distant couplings converge slowly. In our test on 142 metals of up to 16 atoms, by the force theorem, a k-mesh 1.5 times as fine, with the couplings faded out by 36 Å, changed the mean-field temperature by a median 1%. It changed those stiffnesses and magnon speeds that we would give as values by a median 3%, and one in ten by over 14%, and it reversed the order's stability against small turns in 9 of the metals.", "The remaining notes are on the crystal's structure and ground state.", "The magnetic order is undecided, since the lowest states are too close to rank with confidence.", "A non-collinear magnetic order, of which none was calculated, is likely to be lower.", "In its magnetic order, a distortion strains the crystal by up to 0.3% and shifts atoms by up to 0.02 Å, which is averaged out in the structure that is given."]}, "run_times": {"this_property": ["r²SCAN single point (19 atoms, 3×3×3 k-mesh, spin-polarised, light settings): 44 s on 4 vCPUs (Intel Xeon).", "r²SCAN single point with exchange couplings (19 atoms, 192 k-points, spin-polarised): 25 min on 16 vCPUs (Intel Xeon).", "UppASD, classical Heisenberg Monte Carlo temperature scan with the model's ground state (6 spins and 2,015 couplings per cell, supercells of some thousands of spins): 8.5 min on 2 vCPUs (Intel Xeon).", "Together these used 7.1 vCPU-hours."]}}